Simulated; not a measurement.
{"formula": "La4Cu3MoO12", "space_group": "P2_1/m", "property": "surface energy and band edges", "of": {"face": "(1 0 0)", "termination": "4 O, with 2 Cu at 0.18 Å beneath it as cut"}, "method": {"name": "r²SCAN on a slab, with HSE06 for the band edges that are marked so", "program": "dft", "known_error": "Magnets with a gap are untested, and on ten faces of other crystals ionisation energies were on average 0.8 eV too low in r²SCAN and 0.4 eV off in HSE06, and up to 1.7 and 1.1 too low."}, "notes": ["The slab was started in the crystal's magnetic order, and no other was tried at the face.", "The band edges are the crystal's own, and leave out the face's states in the gap.", "The moments are sizes, for each element's outermost atoms, however deep those lie. Each is within a sphere whose radius is about 0.4 of its atom's shortest bond, so a change in that bond at the face changes the value by that alone.", "The cut breaks 9.3 La–O (2.40 to 2.47 Å) bonds per nm², for the two new faces together.", "The slab's atoms weren't shaken in DFT, so any distortion that orders the orbitals at the face may have been missed. In our tests with a U on six faces whose ions have a choice of orbitals, shaking lowered two surface energies, by 12 and 23%.", "The slab is bare and stoichiometric. A learned potential (PET-OMat) chose its cut and starting positions, from which r²SCAN relaxed it, with its middle held. A reconstruction may have been missed.", "The remaining notes are on the crystal's structure and ground state.", "r²SCAN can choose the wrong magnetic order, or give one to a crystal that really has none."], "caution": "The crystal's structure or ground state is in some doubt; see the notes after the results.", "structure": {"cell": {"a": 6.904, "b": 10.875, "c": 7.952, "beta": 90.02}, "sites": [["La", "4f", 0.2384, 0.0008, 0.1304], ["La", "4f", 0.2498, 0.5033, 0.6202], ["Cu", "2e", 0.1093, 0.25, 0.8376], ["Cu", "2e", 0.1104, 0.25, 0.4139], ["Cu", "2e", 0.5403, 0.25, 0.6335], ["Mo", "2e", 0.5816, 0.25, 0.1214], ["O", "2e", 0.2577, 0.25, 0.6259], ["O", "2e", 0.3175, 0.25, 0.1237], ["O", "2e", 0.7132, 0.25, 0.3192], ["O", "2e", 0.7132, 0.25, 0.9233], ["O", "4f", 0.0823, 0.0839, 0.8714], ["O", "4f", 0.0844, 0.0851, 0.3787], ["O", "4f", 0.4155, 0.5847, 0.3727], ["O", "4f", 0.4181, 0.5752, 0.8778]], "relaxed_in": "r²SCAN", "starting_structure": "a measured one from the Crystallography Open Database", "slab": {"atoms": 120, "thickness_A": 20.7, "surface_cell": {"a": 7.95, "b": 10.87, "gamma": 90.0}}}, "values": {"surface_energy_J_per_m2": 0.62, "ionisation_energy_eV": 5.49, "electron_affinity_eV": 4.55, "ionisation_energy_hse06_eV": 6.59, "electron_affinity_hse06_eV": 3.58, "gap_at_face_eV": 0.73, "filled_surface_states_above_valence_top_eV": 0.21, "tensile_surface_stress_averaged_over_directions_N_per_m": 0.8, "outer_atoms_move_out_from_slab_middle_A": {"O": -0.17}, "moment_within_spheres_of_topmost_atoms_μB": {"Cu": 0.55}, "their_moment_within_spheres_in_the_crystal_μB": {"Cu": 0.56}}, "ground_state": {"method": "r²SCAN", "program": "dft", "energy_above_hull_meV_per_atom": 21, "magnetic_order": "antiferromagnetic", "kind_of_order_is_decided_in_this_method": false}, "notes_on_the_results": {"notes": ["Another cut of this face gives 0.73 J/m².", "The remaining notes are on the crystal's structure and ground state.", "The crystal's relaxation began in space group Pm with 40 atoms in the primitive cell, and ended within 0.03 Å of the higher symmetry of space group P2_1/m.", "The magnetic order is undecided, since the lowest states are too close to rank with confidence.", "A non-collinear magnetic order, of which none was calculated, is likely to be lower.", "Without a U, the gap in r²SCAN of a compound with moments on an open d shell can be several times too narrow."]}, "run_times": {"this_property": ["The learned potential PET-OMat, first guess at the structure, which DFT may not use (40 atoms): 11 s on 4 vCPUs (AMD EPYC).", "The learned potential PET-OMat, screening and relaxations of candidate slabs, 4 runs: from 2.6 min (at most 96 atoms, 1 face) to 8.8 min (at most 200 atoms, 6 faces) on 16 vCPUs (AMD EPYC), summing to 22 min.", "r²SCAN relaxation in a fixed cell, 10 runs (spin-polarised, cell with vacuum): from 2.7 min (80 atoms, 9 k-points, 6 steps) to 9.0 min (120 atoms, 12 k-points, 5 steps) on 16 vCPUs (AMD EPYC), summing to 55 min.", "r²SCAN single point, 18 runs (spin-polarised): from 62 s (40 atoms, 60 k-points) to 7.5 min (120 atoms, 15 k-points, cell with vacuum) on 16 vCPUs (AMD EPYC), summing to 53 min.", "r²SCAN single point with band energies, 7 runs (spin-polarised): from 23 s (40 atoms, 12 k-points, bands at 1 k-point) to 12 min (120 atoms, 15 k-points, bands at 17 k-points, cell with vacuum) on 16 vCPUs (AMD EPYC), summing to 47 min.", "HSE06 single point with band energies (40 atoms, 12 k-points, bands at 2 k-points, spin-polarised): 87 s on 32 vCPUs (AMD EPYC).", "HSE06 single point, 5 runs (80 atoms, 6 k-points, spin-polarised, cell with vacuum): 12 to 20 min each on 16 vCPUs (AMD EPYC), summing to 79 min.", "Together these used 69 vCPU-hours.", "These runs were for 5 cuts of its faces together."]}}